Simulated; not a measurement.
{"formula": "TiMn2Rh3", "space_group": "P4/mmm", "property": "orbital make-up of the electronic states", "method": {"name": "r²SCAN, with Löwdin's projections of the states", "program": "our DFT code", "known_error": "In our tests on 61 crystals, our DFT code and VASP agreed within 0.05 eV on a centre and 1 point on a share nine times in ten, but another choice of orbitals often changes a share by 10 to 60% of itself, and typically moves a centre by 0.1 eV, or by 0.3 for an early metal's d and 0.7 for a metal's p."}, "notes": ["Our DFT code projects the states on free atoms' orbitals, made orthogonal by Löwdin's method, and our own script averages over energy, so counts and shares are approximate.", "A shell's centre is the mean energy of the middle 80% of its filled states, over all its element's atoms, and its marks are the means around their 10% and 90% points. Its count includes its share of the bonds, so a formally empty shell has one too.", "Energies are from the Fermi level, and states are counted down to −12 eV, or −17 for Ti 3d. A shell may have gaps between its marks, so its centre is a mean and needn't be a level. Weight in a distant band can pull a mark far out, and the centre too.", "Densities of states are of both spins, and are converged to about 5%, except beside narrow peaks and in dips. Those at the Fermi level are averaged over about 0.1 eV, so beside a steep edge they take in its tail.", "The rest of the states lies in shells that aren't named, such as most elements' outer s, or in no orbital, as between the atoms. Most metals' empty p shells aren't projected on, so their neighbours' counts and shares take in part of that weight.", "The remaining notes are on the crystal's structure and ground state.", "r²SCAN can give a metal moments that are too large, or that the real one lacks, and can choose the wrong order.", "r²SCAN's large moments on Mn made several metals' volumes over 5% too large in our tests."], "structure": {"cell": {"a": 3.086, "c": 9.024}, "sites": [["Ti", "1a", 0, 0, 0], ["Mn", "2g", 0, 0, 0.3381], ["Rh", "1d", 0.5, 0.5, 0.5], ["Rh", "2h", 0.5, 0.5, 0.1603]], "relaxed_in": "r²SCAN", "starting_structure": "a calculated one from the Alexandria database"}, "values": {"filled_shells": {"Ti 3d": {"electrons_per_atom": 2.7, "centre_eV": -2.82, "lower_mark_eV": -4.7, "upper_mark_eV": -0.6}, "Mn 3d": {"electrons_per_atom": 5.5, "centre_eV": -2.65, "lower_mark_eV": -4.5, "upper_mark_eV": -1.0}, "Rh 4d": {"electrons_per_atom": 8.4, "centre_eV": -2.83, "lower_mark_eV": -4.6, "upper_mark_eV": -1.0}}, "states_at_the_fermi_level_per_eV_per_atom": 0.37, "mean_states_per_eV_per_atom_in_ranges_from_the_fermi_level": {"−1.5 to 0 eV": 0.97, "−0.3 to 0 eV": 0.59, "0 to 0.3 eV": 0.26, "0 to 1.5 eV": 0.68}, "shares_at_the_fermi_level_percent": {"Rh 4d": 42, "Mn 3d": 20, "Ti 3d": 17, "the rest": 22}, "states_at_the_fermi_level_per_eV_per_atom_of_its_element": {"Ti 3d": 0.36, "Mn 3d": 0.21, "Rh 4d": 0.31}}, "ground_state": {"method": "r²SCAN", "program": "our DFT code", "energy_above_hull_meV_per_atom": 26, "magnetic_order": "antiferromagnetic"}, "notes_on_the_results": {"notes": ["Within 1.5 eV of the Fermi level the density of states, per eV and atom and averaged over about 0.1 eV, is highest (1.95) at the lower end of that range. Within 1.5 eV of the Fermi level it is lowest (0.23) at +0.30 eV.", "The remaining notes are on the crystal's structure and ground state.", "The crystal lies 26 meV per atom above another structure of this formula, one built by analogy with a form of TiRh₃In₂, in space group Cmmm."]}, "run_times": {"this_property": ["Our DFT code, r²SCAN single point with density of states (12 atoms, 432 k-points, 1,764-point k-mesh for the density of states, spin-polarised): 68 s on 16 vCPUs (AMD EPYC)."]}}